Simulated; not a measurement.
{"material": "P4/nmm TmOI(001) on I4/mmm PbF₄(001)", "family": "junctions of semiconductors and insulators", "design": {"substrate": "PbF4", "film": "TmOI", "fit": 1}, "method": "One abrupt interface between two stoichiometric slabs in vacuum, at 0 K, with the film strained to the substrate. Indices are on the axes of each space group's standard setting. Each crystal was relaxed beforehand in r²SCAN+rVV10 in VASP. The learned potential PET-MAD ranked its faces and endings, and with D3 chose the arrangement, and but for magnetic metals and some other magnets set the film's thinning and inner displacements and each slab's far face, which DFT holds as they are. r²SCAN+rVV10 in our DFT code (PAW, 480 eV, dipole correction) relaxed up to 6 Å on each side of the interface, and the same atoms of each slab alone, for up to three pairs of endings. The values are those of the pair with the highest work of separation less the cost of its two cuts, which is the potential's less what the bare slabs gain in DFT. Band edges are those of the unstrained bulk crystals in HSE06, plus any spin–orbit shift from r²SCAN in VASP, lined up by the atoms' potentials in each slab's middle, and followed to the interface along any field there.", "check_against_measurements": {"summary": "The valence offsets were compared with published measurements on 103 pairs, whatever face was measured, and the conduction offsets on 40, many of them derived from measured gaps. They were 0.91 and 0.93 eV off (root mean square). Half of the valence offsets were within 0.38 eV, but 19 missed by over 1 eV, and the worst by 3.9 eV. Sorted afterwards, those with a face that is said to be made neutral by a partly filled plane, or with a warning of a field, did no better than predicting no change, and those with a gap of over 6 eV were about 1.2 eV off. The work and the dipole are unchecked. About a fifth of the library was added after this comparison: most of its magnets, ordered alloys and semimetals, every crystal of over 24 atoms, and those with Pr, Nd or a noble gas.", "properties": {"valence offset": {"bar": "missed, with a mean error in a change of 0.92 eV, against a bar of 0.35 and 1.76 for predicting no change", "least_change_taken_as_resolved": "0.95 eV"}, "conduction offset": {"bar": "missed, with a mean error in a change of 0.70 eV, against a bar of 0.35 and 1.42 for predicting no change", "least_change_taken_as_resolved": "0.95 eV"}}}, "known_limit": "Where our DFT code holds a lanthanide's 4f shell in the core, it uses pslibrary's PAW files with an added f projector. That projector was set by agreement with VASP, so a repeat in VASP isn't wholly independent. Our DFT code often warns that a k-mesh, which is shifted off Γ, lacks the crystal's symmetry. For 107 bulk crystals with that warning, the HSE06 gaps were within 0.1 eV of VASP's. Its effect on the slabs is untested.", "warnings": ["The 4f electrons of Tm are held in the core, as for a trivalent atom, by pslibrary's PAW files with an added f projector that was set by agreement with VASP.", "Nothing tests how far the two crystals would react in time, or whether this interface could be grown. Other faces, endings or oxygen contents can give very different values."], "caution": "Some of these results are doubtful; see the notes after them.", "substrate": {"formula": "PbF4", "space_group": "I4/mmm", "lattice_lengths_A": [4.281, 4.281, 7.691], "face": "(001)", "cells_in_the_ending": 1, "outer_planes_before_relaxing": "F, PbF₂ at 2.0 Å", "on_the_relaxed_bare_face": "each element's outermost atom lies at a depth of 0.0 Å for F and 2.0 Å for Pb", "hse06_gap_eV": 3.76, "r2scan_rvv10_gap_without_spin_orbit_coupling_eV": 2.58, "spin_orbit_coupling_included": true, "bare_ionisation_energy_eV": 12.16, "bare_electron_affinity_eV": 8.41}, "film": {"formula": "TmOI", "space_group": "P4/nmm", "lattice_lengths_A": [3.853, 3.853, 9.14], "face": "(001)", "cells_in_the_ending": 1, "outer_planes_before_relaxing": "I, Tm at 1.9 Å, O₂ at 3.0 Å", "on_the_relaxed_bare_face": "each element's outermost atom lies at a depth of 0.0 Å for I, 1.9 Å for Tm and 3.0 Å for O", "note": "The lattice lengths are the unstrained crystal's, and the bare levels the strained film's.", "hse06_gap_eV": 4.01, "r2scan_rvv10_gap_without_spin_orbit_coupling_eV": 3.72, "spin_orbit_coupling_included": true, "bare_ionisation_energy_eV": 6.44, "bare_electron_affinity_eV": 2.43}, "fit": "5 cells of TmOI(001) on 4 of PbF₄(001), with [2-10] along [100], in 73.3 Å² and 160 atoms; the film is strained by −0.6% and −0.6% in the plane and +0.8% along its normal", "values": {"valence_offset_eV": 3.59, "conduction_offset_eV": 3.85, "work_of_separation_J_per_m2": 0.22, "shortest_distance_across_A": 3.05, "interface_dipole_eV": -2.13, "alignment": "staggered (type II), with the lower conduction edge in PbF₄ and the higher valence edge in TmOI"}, "standard_errors": {"valence_offset_eV": 0.2, "conduction_offset_eV": 0.2, "interface_dipole_eV": 0.2}, "definitions": {"valence_offset_eV": "The film's valence edge less the substrate's.", "conduction_offset_eV": "The film's conduction edge less the substrate's.", "work_of_separation_J_per_m2": "The energy to part the interface into two relaxed slabs, with the film still strained.", "shortest_distance_across_A": "The shortest distance between an atom of the substrate and one of the film.", "interface_dipole_eV": "How far joining raises the film's levels against the substrate's, from where a common vacuum level puts them.", "standard_errors": "Rough allowances for tied endings, a field in a slab, charge in r²SCAN's bands or a semimetal's gap on the k-mesh. They aren't statistical, and leave out the method's own error."}, "search": ["the learned potential PET-MAD, with D3's dispersion, relaxed 32 placings, and has a work of separation of 0.41 J/m² for this one", "PbF₄ ends, before relaxing and in one cell of its face, in F, PbF₂ at 2.0 Å", "TmOI ends, before relaxing and in one cell of its face, in I, Tm at 1.9 Å, O₂ at 3.0 Å", "the potential has no spin, and was given Y in place of Tm"], "other_endings": [], "bonding": "shortest distance across 3.05 Å (I–F, the film's atom first); contacts within 1.17 times their covalent radii and 0.7 Å of both atoms' shortest: none", "structure": {"cell_A": [[8.561, 0.0, 0.0], [0.0, 8.561, 0.0], [0.0, 0.0, 50.4]], "symbols": "F Pb F F F F Pb F F F F Pb F F F F Pb F F F F Pb F F F F Pb F F F F Pb F F F F Pb F F F F Pb F F F F Pb F F F F Pb F F F F Pb F F F F Pb F F F F Pb F F F F Pb F F F F Pb F F F F Pb F F F F Pb F F F F Pb F F F F Pb F F F I Tm O O Tm I I Tm O O Tm I I Tm O O Tm I I Tm O O Tm I I Tm O O Tm I I Tm O O Tm I I Tm O O Tm I I Tm O O Tm I I Tm O O Tm I I Tm O O Tm I", "substrate_atoms": 100, "positions_from_the_learned_potential_A": [[8.55, 0.0, 6.51], [8.56, 0.0, 8.47], [8.55, 2.14, 8.43], [2.14, 8.56, 8.43], [2.14, 2.14, 10.49], [4.28, 4.29, 10.44], [2.14, 2.14, 12.46], [2.14, 0.0, 12.46], [0.0, 2.14, 12.46], [0.0, 0.0, 14.33], [2.14, 2.14, 14.44], [0.0, 0.0, 16.31], [0.0, 2.14, 16.31], [2.14, 0.0, 16.31], [2.14, 2.14, 18.17], [4.28, 4.28, 18.29], [2.14, 2.14, 20.15], [2.14, 0.0, 20.15], [0.0, 2.14, 20.15], [8.51, 0.11, 22.04], [2.14, 2.14, 22.15], [8.4, 0.18, 24.0], [0.04, 2.31, 24.24], [1.99, 0.04, 24.25], [4.57, 4.12, 26.0], [8.55, 4.28, 6.51], [8.56, 4.28, 8.47], [8.55, 6.42, 8.43], [2.14, 4.28, 8.43], [2.14, 6.42, 10.49], [4.28, 0.0, 10.44], [2.14, 6.42, 12.46], [2.14, 4.28, 12.46], [0.0, 6.42, 12.46], [0.0, 4.28, 14.33], [2.14, 6.42, 14.44], [0.0, 4.28, 16.31], [0.0, 6.42, 16.31], [2.14, 4.28, 16.31], [2.14, 6.42, 18.17], [4.28, 8.56, 18.29], [2.14, 6.42, 20.15], [2.14, 4.28, 20.15], [0.0, 6.42, 20.15], [0.11, 4.35, 22.05], [2.14, 6.42, 22.16], [0.16, 4.46, 24.01], [8.53, 6.59, 24.14], [2.29, 4.26, 24.25], [4.09, 8.29, 25.99], [4.27, 0.0, 6.51], [4.28, 0.0, 8.47], [4.27, 2.14, 8.43], [6.42, 8.56, 8.43], [6.42, 2.14, 10.49], [0.0, 4.29, 10.44], [6.42, 2.14, 12.46], [6.42, 0.0, 12.46], [4.28, 2.14, 12.46], [4.28, 0.0, 14.33], [6.42, 2.14, 14.44], [4.28, 0.0, 16.31], [4.28, 2.14, 16.31], [6.42, 0.0, 16.31], [6.42, 2.14, 18.17], [8.56, 4.28, 18.29], [6.42, 2.14, 20.15], [6.42, 0.0, 20.15], [4.28, 2.14, 20.15], [4.17, 8.52, 22.05], [6.42, 2.14, 22.16], [4.12, 8.43, 24.01], [4.26, 2.01, 24.25], [6.27, 8.54, 24.14], [0.19, 4.6, 25.99], [4.27, 4.28, 6.51], [4.28, 4.28, 8.47], [4.27, 6.42, 8.43], [6.42, 4.28, 8.43], [6.42, 6.42, 10.49], [0.0, 0.0, 10.44], [6.42, 6.42, 12.46], [6.42, 4.28, 12.46], [4.28, 6.42, 12.46], [4.28, 4.28, 14.33], [6.42, 6.42, 14.44], [4.28, 4.28, 16.31], [4.28, 6.42, 16.31], [6.42, 4.28, 16.31], [6.42, 6.42, 18.17], [8.56, 8.56, 18.29], [6.42, 6.42, 20.15], [6.42, 4.28, 20.15], [4.28, 6.42, 20.15], [4.34, 4.18, 22.05], [6.42, 6.42, 22.15], [4.44, 4.14, 24.01], [4.29, 6.29, 24.15], [6.58, 4.3, 24.14], [8.26, 0.22, 25.98], [0.41, 5.6, 43.89], [2.98, 4.75, 41.96], [2.12, 6.46, 40.84], [1.26, 3.89, 40.84], [0.41, 5.6, 39.72], [2.97, 4.75, 37.82], [0.41, 5.6, 34.54], [2.98, 4.75, 32.59], [2.12, 6.46, 31.49], [1.26, 3.89, 31.49], [0.41, 5.6, 30.33], [2.93, 4.75, 28.48], [2.12, 2.18, 43.89], [4.69, 1.32, 41.96], [3.83, 3.03, 40.84], [2.98, 0.47, 40.84], [2.12, 2.18, 39.72], [4.69, 1.32, 37.82], [2.12, 2.18, 34.54], [4.69, 1.32, 32.59], [3.83, 3.03, 31.49], [2.98, 0.46, 31.49], [2.12, 2.18, 30.34], [4.7, 1.36, 28.48], [5.54, 3.89, 43.89], [8.12, 3.04, 41.96], [7.26, 4.75, 40.84], [6.4, 2.18, 40.84], [5.54, 3.89, 39.72], [8.11, 3.04, 37.82], [5.54, 3.89, 34.54], [8.11, 3.03, 32.59], [7.26, 4.74, 31.48], [6.4, 2.17, 31.49], [5.54, 3.89, 30.33], [8.1, 2.99, 28.48], [7.26, 0.46, 43.89], [1.27, 8.17, 41.96], [0.41, 1.32, 40.84], [8.11, 7.32, 40.84], [7.25, 0.47, 39.72], [1.26, 8.17, 37.82], [7.25, 0.47, 34.54], [1.26, 8.17, 32.59], [0.41, 1.32, 31.49], [8.11, 7.31, 31.48], [7.26, 0.46, 30.33], [1.31, 8.16, 28.48], [3.83, 7.31, 43.89], [6.4, 6.46, 41.96], [5.55, 8.17, 40.84], [4.69, 5.6, 40.84], [3.83, 7.32, 39.72], [6.4, 6.46, 37.82], [3.83, 7.31, 34.54], [6.4, 6.46, 32.58], [5.55, 8.17, 31.48], [4.69, 5.6, 31.48], [3.83, 7.32, 30.33], [6.4, 6.45, 28.42]], "relaxed_positions_A": [[8.55, 0.0, 6.51], [8.56, 0.0, 8.47], [8.55, 2.14, 8.43], [2.14, 8.56, 8.43], [2.14, 2.14, 10.49], [4.28, 4.29, 10.44], [2.14, 2.14, 12.46], [2.14, 0.0, 12.46], [0.0, 2.14, 12.46], [0.0, 0.0, 14.33], [2.14, 2.14, 14.44], [0.0, 0.0, 16.31], [0.0, 2.14, 16.31], [2.14, 0.0, 16.31], [2.14, 2.14, 18.17], [4.28, 4.28, 18.29], [2.14, 2.14, 20.15], [2.14, 0.0, 20.15], [0.0, 2.14, 20.15], [8.52, 0.1, 22.01], [2.14, 2.14, 22.14], [8.43, 0.14, 23.98], [0.03, 2.28, 24.15], [2.01, 0.03, 24.16], [4.53, 4.15, 25.96], [8.55, 4.28, 6.51], [8.56, 4.28, 8.47], [8.55, 6.42, 8.43], [2.14, 4.28, 8.43], [2.14, 6.42, 10.49], [4.28, 0.0, 10.44], [2.14, 6.42, 12.46], [2.14, 4.28, 12.46], [0.0, 6.42, 12.46], [0.0, 4.28, 14.33], [2.14, 6.42, 14.44], [0.0, 4.28, 16.31], [0.0, 6.42, 16.31], [2.14, 4.28, 16.31], [2.14, 6.42, 18.17], [4.28, 8.56, 18.29], [2.14, 6.42, 20.15], [2.14, 4.28, 20.15], [0.0, 6.42, 20.15], [0.09, 4.33, 22.01], [2.14, 6.42, 22.14], [0.13, 4.42, 23.98], [8.55, 6.56, 24.05], [2.26, 4.26, 24.15], [4.14, 8.33, 25.96], [4.27, 0.0, 6.51], [4.28, 0.0, 8.47], [4.27, 2.14, 8.43], [6.42, 8.56, 8.43], [6.42, 2.14, 10.49], [0.0, 4.29, 10.44], [6.42, 2.14, 12.46], [6.42, 0.0, 12.46], [4.28, 2.14, 12.46], [4.28, 0.0, 14.33], [6.42, 2.14, 14.44], [4.28, 0.0, 16.31], [4.28, 2.14, 16.31], [6.42, 0.0, 16.31], [6.42, 2.14, 18.17], [8.56, 4.28, 18.29], [6.42, 2.14, 20.15], [6.42, 0.0, 20.15], [4.28, 2.14, 20.15], [4.19, 8.53, 22.02], [6.42, 2.14, 22.14], [4.15, 8.45, 23.99], [4.26, 2.03, 24.16], [6.29, 8.56, 24.05], [0.14, 4.55, 25.96], [4.27, 4.28, 6.51], [4.28, 4.28, 8.47], [4.27, 6.42, 8.43], [6.42, 4.28, 8.43], [6.42, 6.42, 10.49], [0.0, 0.0, 10.44], [6.42, 6.42, 12.46], [6.42, 4.28, 12.46], [4.28, 6.42, 12.46], [4.28, 4.28, 14.33], [6.42, 6.42, 14.44], [4.28, 4.28, 16.31], [4.28, 6.42, 16.31], [6.42, 4.28, 16.31], [6.42, 6.42, 18.17], [8.56, 8.56, 18.29], [6.42, 6.42, 20.15], [6.42, 4.28, 20.15], [4.28, 6.42, 20.15], [4.32, 4.2, 22.02], [6.42, 6.42, 22.14], [4.41, 4.16, 23.99], [4.28, 6.31, 24.06], [6.54, 4.29, 24.06], [8.31, 0.16, 25.96], [0.41, 5.6, 43.78], [2.98, 4.75, 41.85], [2.12, 6.46, 40.73], [1.27, 3.89, 40.73], [0.41, 5.6, 39.61], [2.98, 4.75, 37.71], [0.41, 5.6, 34.43], [2.98, 4.75, 32.52], [2.12, 6.46, 31.47], [1.26, 3.89, 31.47], [0.41, 5.6, 30.39], [2.94, 4.75, 28.52], [2.12, 2.18, 43.78], [4.7, 1.32, 41.85], [3.84, 3.03, 40.73], [2.98, 0.46, 40.73], [2.12, 2.18, 39.61], [4.69, 1.32, 37.71], [2.12, 2.18, 34.43], [4.69, 1.32, 32.52], [3.83, 3.03, 31.47], [2.98, 0.46, 31.47], [2.12, 2.18, 30.4], [4.7, 1.36, 28.52], [5.55, 3.89, 43.78], [8.12, 3.03, 41.85], [7.26, 4.74, 40.73], [6.41, 2.18, 40.73], [5.55, 3.89, 39.61], [8.11, 3.03, 37.71], [5.55, 3.89, 34.43], [8.11, 3.03, 32.52], [7.26, 4.74, 31.46], [6.4, 2.18, 31.47], [5.54, 3.89, 30.39], [8.11, 2.99, 28.52], [7.26, 0.46, 43.78], [1.27, 8.17, 41.85], [0.41, 1.32, 40.73], [8.12, 7.31, 40.73], [7.26, 0.46, 39.61], [1.27, 8.17, 37.71], [7.26, 0.46, 34.43], [1.27, 8.17, 32.52], [0.41, 1.32, 31.47], [8.11, 7.31, 31.46], [7.26, 0.46, 30.39], [1.31, 8.16, 28.52], [3.84, 7.31, 43.78], [6.41, 6.46, 41.85], [5.55, 8.17, 40.73], [4.69, 5.6, 40.73], [3.83, 7.31, 39.61], [6.4, 6.46, 37.71], [3.83, 7.31, 34.43], [6.4, 6.46, 32.52], [5.55, 8.17, 31.46], [4.69, 5.6, 31.46], [3.83, 7.31, 30.39], [6.4, 6.46, 28.47]], "largest_force_eV_per_A": 0.063}, "notes_on_the_results": {"warnings": ["In the slab of TmOI, the elements' potentials have shifted from the bulk's by amounts that differ by 0.26 eV, and their mean places its edges.", "In r²SCAN's narrower gaps the two crystals' bands overlap, so charge that passes between them may make the offsets too small.", "The calculated cell of PbF₄ differs in shape from its measured one by over 5%, so the fit and the strains may not be the real crystal's."]}, "run_times": ["structure search with the learned potential PET-MAD and D3 (160 atoms): 672 s on 16 vCPUs (AMD EPYC).", "r²SCAN+rVV10 potentials and edges of a bulk crystal in our DFT code, 2 runs (5 to 6 atoms): 5 to 6 s each on 16 vCPUs (AMD EPYC).", "HSE06 band edges of a bulk crystal in our DFT code (5 atoms): 6 s on 16 vCPUs (AMD EPYC).", "HSE06 band edges of a bulk crystal in our DFT code (6 atoms): 29 s on 16 vCPUs (AMD EPYC).", "r²SCAN+rVV10 relaxation of a slab in our DFT code, 3 runs (60 to 160 atoms): 58 to 378 s each on 16 vCPUs (AMD EPYC, Intel Xeon).", "r²SCAN+rVV10 single point of a slab in our DFT code, 3 runs (60 to 160 atoms): 44 to 381 s each on 16 vCPUs (Intel Xeon)."]}